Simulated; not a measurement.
{"formula": "HfTi2O", "space_group": "Cmmm", "property": "surface energy and work function", "of": {"face": "(1 1 0)", "terminations": ["Hf, with Ti at 1.32 Å beneath it as cut", "Ti, with O at 0.70 Å beneath it as cut"]}, "method": {"name": "r²SCAN on a slab", "program": "dft", "known_error": "In our r²SCAN tests, work functions were 0.2 eV too low on average and up to 0.7 (37 faces of 16 crystals), and five elements' mean surface energies within 21% of measurement; compounds' are untested."}, "notes": ["The surface stress is rough: in our test on one face of a metal, it went from 0.8 to 1.9 N/m with the mesh and the thickness.", "The cut breaks 41.9 Hf–Ti (3.11 to 3.12 Å), 7.0 Hf–O (2.31 Å) and 7.0 Ti–Ti (2.65 Å) bonds per nm², for the two new faces together.", "The slab's two sides differ, so its energy and stress are their means, and any pair of numbers is in the order of the terminations.", "The slab is bare and stoichiometric. A learned potential (PET-OMat) chose its cut and starting positions, from which r²SCAN relaxed it, with its middle held. A reconstruction may have been missed, and no other thickness was tried.", "The values leave out spin–orbit coupling."], "values": {"mean_surface_energy_J_per_m2": 2.69, "work_function_eV": [3.29, 3.67], "mean_tensile_surface_stress_averaged_over_directions_N_per_m": 1.4, "outer_atoms_move_out_from_slab_middle_A": [{"Hf": -0.12}, {"Ti": -0.14}]}, "structure": {"cell": {"a": 4.628, "b": 8.333, "c": 3.007}, "sites": [["Hf", "2a", 0, 0, 0], ["Ti", "4j", 0, 0.3275, 0.5], ["O", "2b", 0.5, 0, 0]], "relaxed_in": "r²SCAN", "starting_structure": "a calculated one, made by putting other elements into a structure from the Materials Project or the Crystallography Open Database and relaxing it with the learned potential PET-OMat", "slab": {"atoms": 16, "thickness_A": 16.2, "surface_cell": {"a": 3.01, "b": 4.77, "gamma": 90.0}}}, "ground_state": {"method": "r²SCAN", "program": "dft", "energy_above_hull_meV_per_atom": 0, "magnetic_order": "none"}, "notes_on_the_results": {"notes": ["Another cut of this face gives 2.39 J/m²."]}, "run_times": {"this_property": ["The learned potential PET-OMat, first guess at the structure, which DFT may not use (4 atoms): 18 s on 4 vCPUs (Intel Xeon).", "The learned potential PET-OMat, screening and relaxations of candidate slabs, 3 runs (at most 112 atoms): from 20 s (1 face) to 87 s (13 faces) on 16 vCPUs, summing to 2.2 min.", "r²SCAN relaxation in a fixed cell (24 atoms, 64 k-points, cell with vacuum, 6 steps): 4 s on one H100 GPU.", "r²SCAN relaxation in a fixed cell, 3 runs (cell with vacuum, 5 steps): from 36 s (16 atoms, 96 k-points) to 51 s (32 atoms, 48 k-points) on 16 vCPUs (AMD EPYC), summing to 2.1 min.", "r²SCAN single point, 5 runs: from 18 s (8 atoms, 1,836 k-points) to 50 s (32 atoms, 108 k-points, cell with vacuum) on 16 vCPUs (AMD EPYC), summing to 3.2 min.", "r²SCAN single point, 3 runs (4 atoms): from 21 s (3,672 k-points) to 38 s (3,456 k-points) on 4 vCPUs, summing to 92 s.", "Together these used 2.1 vCPU-hours and 4 s of an H100.", "These runs were for 4 cuts of its faces together."]}}